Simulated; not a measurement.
{"formula": "Tb4Rh7Sb6", "space_group": "Im-3m", "property": "optical response and colour of a metal", "method": {"name": "r²SCAN", "program": "our DFT code", "known_error": "In our tests on 21 metals, its reflectance near 633 nm missed the measured one by 4 percentage points in the median, but by 19 to 28 in copper, TiN and AuAl₂, and in an earlier test by 38 in VN."}, "notes": ["The spectrum is that of independent particles, without local fields or spin–orbit coupling. The free electrons' damping isn't calculated, but taken as 0.1 eV. The transitions between bands are smeared by 0.1 eV, and their lifetimes, which would smooth peaks and dips, are left out.", "A reflectance is a flat surface's at normal incidence, and the colour is that of its mirror reflection in daylight. They and ε are means over polarisations. The film is free-standing and has that mean ε, and the sunlight is AM1.5G. The sphere is far smaller than the wavelength, and a value for a range is a mean over photon energy.", "The 4f electrons of Tb are held in the core, so every transition from or to them is missing.", "The lowest plasmon is taken as the first energy at which ε₁ rises through zero with an ε₂ under 2, or under 5 if that zero is sharp. The strongest peak of energy loss can lie far higher. Over 8 eV ε₁ often grazes zero, so the plasmon can be many eV wide, and another zero could have counted. Its energy hasn't been tested against measurement.", "The remaining notes are on the crystal's structure and ground state.", "Tb is calculated as trivalent, with its 4f electrons held in the core, so their moment and levels are left out. Its PAW file is pslibrary's, regenerated with an added f projector that was set by agreement with VASP.", "The ground state's values with spin–orbit coupling are our DFT code's without it, plus the changes that VASP finds in r²SCAN, since our DFT code can't add it with our PAW files that hold 4f electrons in the core."], "structure": {"cell": {"a": 8.75}, "sites": [["Tb", "8c", 0.25, 0.25, 0.25], ["Rh", "2a", 0, 0, 0], ["Rh", "12d", 0.25, 0, 0.5], ["Sb", "12e", 0.3184, 0, 0]], "relaxed_in": "r²SCAN", "starting_structure": "a calculated one from the Materials Project"}, "values": {"unscreened_plasma_energy_of_free_electrons_eV": 2.48, "lowest_plasmon_eV": 15.81, "interband_onset_eV": null, "reflectance_percent": {"450 nm": 43, "550 nm": 49, "633 nm": 55, "650 nm": 55}, "permittivity_at_633_nm": {"ε1": -0.78, "ε2": 20}, "interband_ε2": {"0.5 eV": 37, "0.75 eV": 37, "1 eV": 27, "1.25 eV": 28, "1.5 eV": 23, "2 eV": 19, "3 eV": 12, "5 eV": 9.4}, "plasmonic_quality_−ε1/ε2_at_633_nm": 0.04, "colour_CIELAB": {"L*": 76, "a*": 2, "b*": 7, "C*": 7}, "sunlight_absorbed_by_an_opaque_piece_percent": 48, "daylight_through_a_10_nm_film_percent": 28, "absorption_of_a_small_sphere_in_water_um2_per_um3": {"400 to 700 nm": 16, "700 to 1350 nm": 4.9}, "mean_interband_ε2_from_800_to_2500_nm": 31}, "ground_state": {"method": "r²SCAN", "program": "our DFT code", "energy_above_hull_meV_per_atom": 0, "magnetic_order_without_4f_moments": "none"}, "notes_on_the_results": {"notes": ["The mean ε₁ first rises through zero at 0.48 eV, but with an ε₂ of 42 that is too damped to count as a plasmon. The lowest zero that is sharp, or has little loss, is the plasmon at 15.81 eV.", "The mean ε₂ of the transitions between bands is already over 1 at 0.3 eV, the lowest energy that is looked at, so no onset is given. A clear window, in which it stays under 1 just above the plasmon, is looked for only where the plasmon lies under 5 eV.", "The absorption of a small sphere of it in water has no strong, clear peak between 0.5 and 5 eV, but rises to 47 μm² per μm³ by 5 eV. The sphere's plasmon needs ε₁ near −3.5 and a small ε₂."]}, "run_times": {"this_property": ["Our DFT code, r²SCAN single point with independent-particle optics (17 atoms, 6×6×6 k-mesh, 280 bands, k·p interpolation between the k-points): 2.5 min on 4 vCPUs (AMD EPYC)."]}}